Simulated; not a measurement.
{"material": "amorphous Hf₄₆Si₃₉La₁₅ oxide", "nominal_atomic_percent": {"Hf": 15.73, "La": 5.13, "O": 65.81, "Si": 13.33}, "how_its_cells_were_made": "The learned potential PET-MAD-S 1.6 cooled 6 melts of about 100 atoms (starting temperature 4100 to 4500 K) at 91 to 99 K/ps, with its pressure corrected to DFT's, to 45% of their starting temperature, and then to 300 K in a few ps. VASP, in r²SCAN+rVV10 without spin, then relaxed each glass's atoms and volume at 0 K. Springs kept the hot anions from pairing. So fast a quench leaves more disorder than a real glass has, and the composition may really crystallise or unmix.", "cell": "Number 5 of 6. One cell's values scatter about the glass's.", "atoms_in_the_cell": {"Hf": 15, "La": 6, "O": 65, "Si": 13}, "structure": {"method": "A learned potential's quench, last relaxed in r²SCAN+rVV10 by our DFT code.", "cubic_cell_side_angstrom": 11.003, "positions_angstrom": {"Hf": [[9.92, 2.64, 1.4], [10.91, 7.75, 5.61], [2.29, 6.15, 4.0], [4.57, 8.66, 3.09], [1.85, 7.11, 0.87], [7.26, 0.8, 6.23], [6.36, 2.5, 1.13], [4.61, 0.83, 3.49], [7.99, 10.52, 2.47], [0.33, 3.71, 4.63], [7.51, 4.14, 6.15], [5.39, 2.65, 8.27], [9.98, 7.12, 2.77], [4.28, 3.68, 4.54], [7.25, 8.02, 4.48]], "La": [[0.5, 10.61, 7.93], [0.77, 10.61, 3.0], [5.12, 9.36, 7.8], [9.34, 7.13, 9.22], [7.58, 0.31, 9.78], [6.37, 6.31, 1.12]], "O": [[4.99, 8.17, 0.99], [9.72, 4.3, 6.14], [3.66, 4.99, 2.8], [0.31, 5.89, 4.56], [10.24, 4.68, 8.85], [10.88, 1.7, 5.01], [10.39, 9.43, 9.79], [3.3, 5.83, 0.39], [6.97, 9.96, 0.72], [5.98, 0.52, 7.87], [9.15, 7.3, 4.84], [0.81, 6.16, 2.15], [2.89, 7.61, 2.66], [8.4, 1.69, 0.43], [7.35, 2.57, 7.51], [9.63, 3.85, 3.31], [5.5, 3.66, 6.25], [8.29, 2.29, 5.2], [5.9, 1.96, 10.24], [4.99, 8.19, 5.48], [0.57, 1.54, 0.83], [6.72, 6.27, 5.58], [7.3, 9.38, 6.24], [3.55, 1.93, 4.8], [0.72, 6.33, 10.27], [2.22, 4.19, 4.66], [2.79, 3.23, 0.94], [2.9, 9.7, 7.11], [10.55, 4.18, 0.32], [0.81, 3.02, 2.75], [6.98, 6.62, 9.88], [4.98, 2.7, 2.83], [10.98, 6.44, 7.23], [5.02, 10.02, 10.03], [7.82, 3.82, 1.58], [2.11, 7.69, 5.42], [0.15, 8.47, 3.6], [0.99, 1.64, 8.35], [8.42, 8.56, 2.85], [7.76, 5.48, 7.76], [3.19, 9.92, 4.29], [7.02, 4.2, 4.12], [5.62, 4.47, 9.0], [8.87, 0.03, 7.59], [0.84, 9.81, 5.66], [5.86, 7.13, 3.23], [7.72, 8.96, 8.72], [3.4, 2.71, 7.99], [9.84, 7.69, 0.7], [2.57, 1.01, 2.44], [9.83, 8.66, 7.17], [1.04, 3.89, 7.02], [1.11, 9.06, 0.81], [5.75, 0.68, 5.12], [8.29, 6.0, 2.63], [4.03, 5.77, 5.3], [5.26, 4.25, 0.82], [9.47, 1.19, 2.87], [6.58, 0.97, 2.4], [4.49, 10.38, 1.8], [5.32, 6.73, 7.67], [1.64, 3.92, 9.54], [9.84, 10.25, 1.35], [6.32, 9.67, 3.56], [8.71, 10.88, 4.74]], "Si": [[3.71, 4.52, 1.24], [8.15, 4.45, 3.04], [1.79, 2.22, 1.71], [9.39, 1.34, 4.5], [2.43, 9.31, 5.61], [5.34, 9.7, 0.56], [5.19, 6.64, 5.98], [8.45, 9.46, 7.38], [10.52, 9.17, 0.38], [10.72, 4.85, 7.29], [1.85, 2.99, 8.22], [6.4, 5.8, 8.6], [0.37, 4.75, 10.09]]}}, "density": {"method": "The volume that VASP's r²SCAN+rVV10 gave after the learned potential's quench.", "known_error": "It was 4% from the measured density (root mean square) in 45 oxide glasses and dense films.", "g_per_cm3": 6.13}, "thermal_conductivity": {"method": "Calculated by the harmonic theory of Allen and Feldman, in r²SCAN+rVV10 without spin, by our plane-wave PAW DFT code. That relaxed the cell's atoms again at its volume, to 0.003 eV/Å, and found its force constants by perturbation theory, at 500 eV and Γ. They were interpolated to 4×4×4 wavevectors, with the long-ranged forces of the Born charges. A mode's diffusivity sums its couplings to the others by the heat flux, and we gave that sum's delta function a Gaussian's standard deviation of 1.2 meV, which is four spacings of the lower half of the modes. The modes have Bose–Einstein statistics, and the structure is frozen at every temperature. Anharmonicity, the long free paths of sound waves, any electrons' heat and a film's interfaces are left out.", "known_error": "It usually reads low, and it failed its check on films. For about 55 bulk oxide glasses at room temperature, it gave a median 0.8 of the measured value, and 0.65 to 1.1 for eight in ten. About a quarter of those were measured as diffusivities, which we multiplied by our own heat capacities. For 19 oxide and nitride films the median was 0.8 too, but that range was 0.5 to 1.6, and it predicted the changes between one laboratory's films no better than assuming none. In–Zn and In–Ga–Zn oxides read 0.45 to 0.75, and no oxide of Hf or Zr could be checked. Other temperatures are nearly unchecked, and the cold values can be much lower still, as Si₃N₄'s was at 100 K.", "at_300_k_w_per_m_k": 0.618, "along_x_y_and_z_at_300_k_w_per_m_k": [0.629, 0.631, 0.593], "by_temperature_w_per_m_k": {"100 K": 0.318, "150 K": 0.431, "200 K": 0.513, "250 K": 0.573, "300 K": 0.618, "400 K": 0.676, "500 K": 0.711, "600 K": 0.734}}, "dielectric_response": {"method": "Perturbation theory in r²SCAN+rVV10 by our DFT code, on a shifted 2×2×2 mesh, with the ions' part from the harmonic modes at Γ. One soft mode can dominate that part in a cell.", "known_error": "These weren't themselves checked against measurements. In 356 oxide cells both constants were a median 2% above those of a method in VASP, whose static constant erred by about 25% against measured oxides. That one was 1.6 to 1.8 times too high for five of nine films with much La or Zr, and only 0.4 to 0.6 of the four highest measured constants, those of Nb₂O₅, SrTa₂O₆, LaLuO₃ and a bismuth borate.", "electronic_dielectric_constant": 3.43, "static_dielectric_constant": 13.6, "mean_born_charges_e": {"Hf": 4.7, "La": 4.14, "O": -2.12, "Si": 3.28}}, "run_times": ["r²SCAN+rVV10 relaxation, perturbation theory with a field and Allen–Feldman sums in our DFT code (99 atoms): 630 s on 16 vCPUs (AMD EPYC)."]}